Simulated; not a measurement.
{"formula": "WMoSe4", "space_group": "Cmm2", "property": "point defect", "of": {"defect": "N on Se's site", "site": ["Se", "4e", 0, 0.3756, 0.8327]}, "method": {"name": "HSE06 supercell at one k-point, with the atoms held where r²SCAN+rVV10 left them after a search in PBEsol, and corrected for its size", "program": "VASP 6.6.1, with our DFT code for the band gap and the permittivities, and pydefect 0.10.1 for the correction", "known_error": "Only two deep acceptors' levels were checked, which were 0.06 and 0.13 eV deeper than measured."}, "notes": ["Charges from +1 to −1 were calculated, in a supercell of 48 atoms whose images lie 10.1 Å apart. There, at one mean-value k-point, away from Γ, VASP relaxed seven defect structures with PBEsol, and then, with r²SCAN+rVV10, the best at each charge that the defect held. A relaxation stops, often at its first step in the second functional, once it is predicted to gain under 4 meV more in the first or 8 meV in the second, and that gain is counted. One that runs out of steps may have up to 50 meV left. The size correction (after Kumagai and Oba) uses a static permittivity of 6.2 to 15.4 by axis. Of two sites it is on the one that is lowest at a charge of −1, by 0.03 eV in PBEsol. Its other charges were started only there, and on another site its levels may differ.", "Only the nearest neighbours are listed, so longer bonds may be left out."], "caution": "Some of these results are doubtful; see the notes after them.", "structure": {"cell": {"a": 3.311, "b": 13.329, "c": 5.713}, "sites": [["W", "2a", 0, 0, 0], ["Mo", "2b", 0, 0.5, 0.4978], ["Se", "4e", 0, 0.1247, 0.3323], ["Se", "4e", 0, 0.3756, 0.8327]], "relaxed_in": "r²SCAN+rVV10", "starting_structure": "a calculated one from the Open Quantum Materials Database"}, "values": {"host_band_gap_eV": 1.5, "stable_charges": [0, -1], "transition_levels": [{"charges": "0/-1", "above_valence_band_eV": null, "below_conduction_band_eV": null}]}, "ground_state": {"method": "r²SCAN+rVV10", "program": "our DFT code", "energy_above_hull_meV_per_atom": 6, "magnetic_order": "none"}, "notes_on_the_results": {"notes": ["VASP then ran HSE06 on two of the defect's structures and on the perfect cell, with the atoms held. Those are the states that were stable in r²SCAN or might become so, and the hybrid hasn't tested any other charge. The valence-band top is the perfect cell's highest level, moved by r²SCAN's step from its k-point to the true top, and the gap of 1.5 eV is HSE06's by our DFT code. These values leave out spin–orbit coupling, which narrows the ground state's gap by 0.04 eV.", "A carrier is widely spread in the hybrid. In so small a cell its exchange with itself and the size correction then make its level too deep, so that isn't settled. In our tests such acceptors came out 0.15 to 0.35 eV deeper than measured.", "As the Fermi level rises through the gap, the defect's charge goes from 0 to −1. (0/−1) isn't settled, and came out 0.57 eV above the valence-band top and 0.93 eV below the conduction-band bottom. No positive state was found to be stable in the gap.", "Counting from the valence-band top, the study from r²SCAN+rVV10's energies, in the same gap, has (0/−1) at 0.33 eV.", "At a charge of −1, it has 2 W at 2.01 Å and 1 Mo at 2.03 Å, where Se had 2 W at 2.53 Å and 1 Mo at 2.53 Å, and lies 0.7 Å off the site. At a charge of 0, with one unpaired electron and 55% of the atoms' spin on one N, two Mo and one W, it has 2 W at 2.00 Å and 1 Mo at 2.02 Å, where Se had 2 W at 2.53 Å and 1 Mo at 2.53 Å, and lies 0.8 Å off the site.", "At a charge of 0 a carrier has a wide orbital, which in so small a cell gains up to 0.13 eV too much by exchange with itself, so it may be bound that much less.", "The remaining notes are on the crystal's structure and ground state.", "Another structure of this formula, one from the Materials Project in space group P-6m2, lies 5 meV per atom below the crystal.", "At its size, the gap in r²SCAN+rVV10 is typically 20 to 40% too narrow, by our tests, and can be under half the real one."]}, "run_times": {"this_property": ["Our DFT code, r²SCAN single point, 2 runs (6 atoms): 8 s (80 k-points) and 12 s (360 k-points) on 4 vCPUs (AMD EPYC).", "Our DFT code, r²SCAN single point with band energies, 4 runs (6 atoms): from 9 s (80 k-points, bands at 10 k-points) to 15 s (80 k-points, bands at 100 k-points) on 4 vCPUs (AMD EPYC), summing to 47 s.", "Our DFT code, HSE06 single point with band energies (6 atoms, 144 k-points, bands at 4 k-points): 81 s on 16 vCPUs (AMD EPYC).", "Our DFT code, r²SCAN DFPT Γ-point phonons, permittivity and Born charges with their ground state (6 atoms, 144 k-points, further k-points of its own for the field's response): 37 s on 16 vCPUs (AMD EPYC).", "pydefect, finite-size charge corrections, 7 runs: 2 s each on 4 vCPUs (AMD EPYC), summing to 14 s.", "Its runs, timed or not, include those on the perfect crystal, and the semilocal search for the defect's structures."]}}